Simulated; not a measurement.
{"formula": "Ta2NiP", "space_group": "P2_1/m", "property": "surface energy and work function", "of": {"face": "(1 0 0)", "termination": "NiP, with 2 Ta at 0.79 Å beneath it as cut"}, "method": {"name": "r²SCAN on a slab", "program": "dft", "known_error": "In our r²SCAN tests, work functions were 0.2 eV too low on average and up to 0.7 (37 faces of 16 crystals), and five elements' mean surface energies within 21% of measurement; compounds' are untested."}, "notes": ["The slab has no spin, so any moment that Ni would take up at the face is left out.", "The surface stress is rough: in our test on one face of a metal, it went from 0.8 to 1.9 N/m with the mesh and the thickness.", "The slab is bare and stoichiometric. A learned potential (PET-OMat) chose its cut and starting positions, from which r²SCAN relaxed it. A reconstruction may have been missed, and no other thickness was tried.", "The values leave out spin–orbit coupling."], "values": {"surface_energy_J_per_m2": 2.38, "work_function_eV": 4.43, "tensile_surface_stress_averaged_over_directions_N_per_m": 3.0, "outer_atoms_move_out_from_slab_middle_A": {"Ni": -0.14, "P": -0.04}}, "structure": {"cell": {"a": 4.991, "b": 3.481, "c": 6.984, "beta": 110.12}, "sites": [["Ta", "2e", 0.19, 0.25, 0.4242], ["Ta", "2e", 0.1949, 0.25, 0.9238], ["Ni", "2e", 0.638, 0.25, 0.7829], ["P", "2e", 0.6411, 0.25, 0.2845]], "relaxed_in": "r²SCAN", "starting_structure": "a calculated one, made by putting other elements into a structure from the Materials Project or the Crystallography Open Database and relaxing it with the learned potential PET-OMat", "slab": {"atoms": 24, "thickness_A": 14.1, "surface_cell": {"a": 3.48, "b": 6.98, "gamma": 90.0}}}, "ground_state": {"method": "r²SCAN", "program": "dft", "energy_above_hull_meV_per_atom": 0, "magnetic_order": "none"}, "notes_on_the_results": {"notes": ["The cut breaks 16.5 Ni–P (2.18 Å), 16.5 Ta–Ni (2.71 to 2.72 Å), 16.5 Ta–P (2.73 to 2.74 Å) and 16.5 Ta–Ta (3.35 to 3.39 Å) bonds per nm², for the two new faces together."]}, "run_times": {"this_property": ["The learned potential PET-OMat, first guess at the structure, which DFT may not use (8 atoms): 9 s on 4 vCPUs (Intel Xeon).", "The learned potential PET-OMat, screening and relaxations of candidate slabs, 3 runs (at most 112 atoms): from 25 s (1 face) to 2.8 min (16 faces) on 16 vCPUs (Intel Xeon), summing to 3.8 min.", "r²SCAN relaxation in a fixed cell, 3 runs (cell with vacuum): from 22 s (16 atoms, 88 k-points, 5 steps) to 66 s (24 atoms, 66 k-points, 5 steps) on 16 vCPUs (Intel Xeon), summing to 2.4 min.", "r²SCAN single point, 6 runs: from 12 s (8 atoms, 1,792 k-points) to 53 s (24 atoms, 128 k-points, cell with vacuum) on 16 vCPUs (Intel Xeon), summing to 2.9 min.", "Together these used 2.4 vCPU-hours.", "These runs were for 3 cuts of its faces together."]}}